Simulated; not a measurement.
{"formula": "Cs2AuF6", "space_group": "I4/mmm", "property": "effective masses", "method": {"name": "r²SCAN without spin–orbit coupling or phonons, as the bare bands' conductivity masses, averaged over each edge's carriers at 300 K", "program": "The DFT code and BoltzTraP2 26.3.1"}, "notes": ["A carrier's mass is the harmonic mean over directions.", "The distance to the next band is the least at one k-point, among the states within 0.1 eV of the edge.", "The masses are averaged over magnetic domains.", "Spin–orbit coupling on its heavy atoms can change the masses markedly.", "The moments are held in their order, which a real crystal may have lost at 300 K. Another order, even of nearly the same energy, can halve or double a heavy mass.", "Values are capped at 50 mₑ. A heavier mass is only rough, and the interpolation's noise can make it far too light.", "The remaining notes are on the crystal's structure and ground state.", "r²SCAN can choose the wrong magnetic order, or give one to a crystal that really has none."], "caution": "Some of these results are doubtful; see the notes after them.", "structure": {"cell": {"a": 6.567, "c": 8.683}, "sites": [["Cs", "4d", 0, 0.5, 0.25], ["Au", "2a", 0, 0, 0], ["F", "4e", 0, 0, 0.2209], ["F", "8h", 0.2214, 0.2214, 0]], "relaxed_in": "r²SCAN", "starting_structure": "a calculated one from the Alexandria database"}, "values": {"electron_mass_mₑ": 8.7, "electron_masses_by_direction_mₑ": {"in the ab plane": 11, "along c": 6.0}, "electron_density_of_states_mass_mₑ": 5.7, "effective_density_of_conduction_states_at_300_K_per_cm3": 3.4e+20, "distance_to_the_next_conduction_band_of_its_spin_eV": 0.36, "hole_mass_mₑ": "over 50", "hole_masses_by_direction_mₑ": {"in the ab plane": "over 50", "along c": "over 50"}, "hole_density_of_states_mass_mₑ": 29, "effective_density_of_valence_states_at_300_K_per_cm3": 3.8e+21, "distance_to_the_next_valence_band_of_its_spin_eV": 1.66}, "ground_state": {"method": "r²SCAN", "program": "dft", "energy_above_hull_meV_per_atom": 15, "magnetic_order": "antiferromagnetic"}, "notes_on_the_results": {"notes": ["Holes: 170 mₑ in the ab plane and 1000 along c, with a harmonic mean of 240. Their density-of-states mass, with all bands and valleys, is 28.5 mₑ. At the edge's own wavevector, the next band of its spin lies 1.76 eV lower. Among the states within 0.1 eV of the edge, that vertical distance falls to about 1.66 eV.", "The gap of these bands, 0.76 eV, is well under HSE06's, 2.15, so their edges may be other states than the real ones, or have other shapes.", "The magnetic cell is twice as large as the crystal's primitive cell. That folds the bands, so the next band can be the same one, brought from another wavevector.", "The remaining notes are on the crystal's structure and ground state.", "The crystal's relaxation began in space group Fm-3m with 9 atoms in the primitive cell, and didn't keep that symmetry.", "The crystal lies 15 meV per atom above another structure of this formula, one from Alexandria in space group C2/m.", "Without a U, the gap in r²SCAN of a compound with moments on an open d shell can be several times too narrow."], "on_the_method": {"known_error": "We have no test on magnets or on bands as narrow as its electrons' and holes', whose masses depend strongly on the functional, and whose real carriers often hop as small polarons."}}, "run_times": {"this_property": ["r²SCAN single point with band energies, 4 runs (18 atoms, 108 k-points, spin-polarised): from 18 s (bands at 36 k-points) to 2.7 min (bands at 320 k-points) on 16 vCPUs (Intel Xeon), summing to 4.8 min.", "BoltzTraP2, band interpolation and Boltzmann transport (18 atoms, 6 bands, 81 irreducible k-points): 3 s on 4 vCPUs (Intel Xeon).", "Together these used 76 vCPU-minutes."]}}